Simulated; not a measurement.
{"material": "Al0.67Sc0.33N with Y on 16.7% of the cation sites, as a (0001) film at +1% biaxial strain", "wanted": "its permittivity, stiffness and piezoelectric constants", "series": ["Wurtzites with 8 Y on cation sites, in a cell of 48 formula units, as a film at +1% strain: the host changes", "Al0.67Sc0.33N with 8 X on cation sites, in a cell of 48 formula units, as a film at +1% strain: the element X changes", "Al0.67Sc0.33N with n Y on cation sites, in a cell of 48 formula units, as a film at +1% strain: the number n changes", "Al0.67Sc0.33N with 8 Y on cation sites, in a cell of 48 formula units, as a film: the strain changes"], "method": "Plane-wave PAW DFT in our DFT code, at 0 K, in a neutral periodic cell of 48 formula units, Al24Sc16Y8N48, with a smooth cutoff centred at 570 eV (510 in HSE06). Structures were searched with the learned potential PET-MAD, and relaxed on the forces of r²SCAN+rVV10. The cations are in one fixed quasi-random arrangement. The film is a bulk cell with no surfaces, whose plane is held at this strain from the same composition's stress-free wurtzite phase (positive is tensile). Its height is free. Values in r²SCAN, PBEsol and LDA are each relaxed again in that functional, on its own lattice. Gaps are between the last filled and the first empty level on four k-points that include Γ, after a search for lower electronic states, and HSE06's are on the r²SCAN+rVV10 structures. Optical permittivities and Born charges are by perturbation theory, on k-points that our DFT code refines. The ions' harmonic response, the stiffness and the Berry phases are by finite differences on the k-point (¼, ¼, ¼).", "definitions": "Permittivities are relative and at fixed strain, stiffnesses are at fixed field, and piezoelectric constants are the proper ones. All are those of one domain, with no part from moving walls, hopping defects or a change of phase. Axis 3 is c, from a cation to the anion that it bonds along c, and the tensors are averaged about it. d33f = e33/C33 and e31f = e31 − e33·C13/C33 are a clamped film's, kt² = e33²/(e33² + ε₀·ε33·C33), and the sound speed is the longitudinal one at open circuit. Stiffnesses are the slopes of the stress in the strained state, and C13 is that of σ3. The effective polar frequency is that at which one vibration with all the Born charges' strength would give the ions' part of the permittivity. The shifts are means along axis 3, for a field or a strain along it, and linearity is tested only there. Coordinations are Hoppe's effective ones.", "known_errors": ["Mean errors of r²SCAN+rVV10 against measurements at room temperature, with marks that were set beforehand: undoped wurtzites' stiffness, 5% on 15 values (mark 10%); undoped wurtzites' piezoelectric constants, 17% on 6 values (mark 20%); undoped wurtzites' static permittivity, 8% on 5 values (mark 15%); AlScN's stiffness, 5% on 14 values (mark 10%) and 8% on 6 changes with doping (mark 50%); AlScN's piezoelectric constants e, 10% on 11 values (mark 20%) and 22% on 2 changes with doping (mark 50%); AlScN's piezoelectric constants d, 13% on 7 values (mark 30%); d33 in wurtzite alloys other than AlScN, 57% on 4 values (mark 30%), which misses; their gain in d33, 37% on 6 changes with doping (mark 50%); AlN alloys' coupling, 36% on 7 values (mark 30%) and 65% on 2 changes with doping (mark 50%), which misses; AlN alloys' sound speed, 6% on 5 values (mark 7%) and 20% on 3 changes with doping (mark 50%); AlN alloys' static permittivity, 19% on 8 values (mark 20%); wurtzites' optical permittivity, 12% on 11 values (mark 10%) and 37% on 5 changes with doping (mark 50%), which misses.", "For AlN and its alloys alone, the sizes were off by these amounts: static permittivity −35 to +15% (9 values); constants e −13 to +24% (14 values); constants d −22 to +28% (9 values); coupling −4 to +94% (7 values); stiffness −16 to +14% (19 values); optical permittivity −6 to −3% (3 values).", "Most alloys' measured values are films' or resonators', and laboratories differ by up to about half, so that error may not all be the method's. Strained films, GaN's piezoelectric constants and hosts other than AlN, GaN and ZnO weren't checked against measurements.", "Against denser k-meshes, in three alloys, the semilocal permittivities, stiffnesses and e33 moved by 0.2% at most, and the shears' e by under 2%.", "In 8 polar cells VASP, along our DFT code's patterns of shifts, differed on average by 12.6% in the ions' part of ε33, 1.2% in e33 and 0.3% in C33.", "In 12 nitride alloys, the standard deviation between two or three quasi-random arrangements was 0 to 8% in e33, 1 to 12% in d33f and 0 to 5% in ε33."], "phases": {"wurtzite": {"static_permittivity_33": {"r²SCAN+rVV10": 17.03, "r²SCAN": 16.85, "PBEsol": 18.89, "LDA": 18.92}, "static_permittivity_11": {"r²SCAN+rVV10": 10.79, "r²SCAN": 10.85, "PBEsol": 11.39, "LDA": 11.22}, "optical_permittivity_33": {"r²SCAN+rVV10": 5.65, "r²SCAN": 5.62, "PBEsol": 6.29, "LDA": 6.27}, "optical_permittivity_11": {"r²SCAN+rVV10": 5.43, "r²SCAN": 5.4, "PBEsol": 5.95, "LDA": 5.94}, "e33_C_per_m2": {"r²SCAN+rVV10": 3.24, "r²SCAN": 3.12, "PBEsol": 3.57, "LDA": 3.75}, "e31_C_per_m2": {"r²SCAN+rVV10": -0.81, "r²SCAN": -0.77, "PBEsol": -0.85, "LDA": -0.9}, "e15_C_per_m2": {"r²SCAN+rVV10": -0.17, "r²SCAN": -0.17, "PBEsol": -0.17, "LDA": -0.17}, "d33f_pm_per_V": {"r²SCAN+rVV10": 20.75, "r²SCAN": 19.73, "PBEsol": 26.32, "LDA": 26.6}, "e31f_C_per_m2": {"r²SCAN+rVV10": -3.44, "r²SCAN": -3.22, "PBEsol": -4.16, "LDA": -4.45}, "thickness_coupling_kt2_percent": {"r²SCAN+rVV10": 30.9, "r²SCAN": 29.2, "PBEsol": 35.9, "LDA": 37.3}, "C33_GPa": {"r²SCAN+rVV10": 156, "r²SCAN": 158, "PBEsol": 135, "LDA": 141}, "C11_GPa": {"r²SCAN+rVV10": 251, "r²SCAN": 250, "PBEsol": 243, "LDA": 255}, "C12_GPa": {"r²SCAN+rVV10": 147, "r²SCAN": 141, "PBEsol": 147, "LDA": 159}, "C13_GPa": {"r²SCAN+rVV10": 127, "r²SCAN": 124, "PBEsol": 126, "LDA": 133}, "C44_GPa": {"r²SCAN+rVV10": 103, "r²SCAN": 102, "PBEsol": 101, "LDA": 107}, "sound_speed_along_c_km_per_s": {"r²SCAN+rVV10": 7.74, "r²SCAN": 7.72, "PBEsol": 7.46, "LDA": 7.59}, "gap_eV": {"r²SCAN+rVV10": 2.91, "r²SCAN": 3.01, "PBEsol": 2.32, "LDA": 2.18, "HSE06": 3.7}, "lattice_constants_A": {"r²SCAN+rVV10": [3.438, 4.928], "r²SCAN": [3.438, 4.96], "PBEsol": [3.447, 4.865], "LDA": [3.426, 4.794]}, "what_explains_them_in_r²SCAN+rVV10": {"c_over_a": 1.433, "mean_u": 0.4168, "least_and_most_buckling_of_a_column_A": [0.16, 0.6], "volume_per_cation_site_A3": 25.22, "density_g_per_cm3": 3.772, "by_element": {"Al": {"coordination": 3.9, "bond_A": 1.926, "bader_charge_e": 2.48, "born_charge_11_33_e": [2.7, 2.75], "shift_against_N_pm_per_MV_per_cm": 0.38, "shift_against_N_pm_per_percent_of_strain": 1.52}, "Sc": {"coordination": 4.1, "bond_A": 2.113, "bader_charge_e": 1.88, "born_charge_11_33_e": [3.02, 3.35], "shift_against_N_pm_per_MV_per_cm": 0.62, "shift_against_N_pm_per_percent_of_strain": 2.26}, "Y": {"coordination": 4.2, "bond_A": 2.247, "bader_charge_e": 1.97, "born_charge_11_33_e": [3.2, 3.46], "shift_against_N_pm_per_MV_per_cm": 0.62, "shift_against_N_pm_per_percent_of_strain": 2.03}, "N": {"coordination": 3.6, "bond_A": 2.003, "bader_charge_e": -2.2, "born_charge_11_33_e": [-2.89, -3.07]}}, "mean_stress_in_the_plane_GPa": 2.0, "effective_polar_frequency_11_33_per_cm": [547, 398], "ions'_part_of_the_permittivity_33": {"linear": 11.37, "between fields of ±1 MV/cm": 11.36}, "with_the_ions_clamped": {"e33_C_per_m2": -0.38, "C33_GPa": 318}, "ions'_part_of_e33_C_per_m2": {"linear": 3.63, "between strains of ±0.5%": 3.63}}}}, "changes": {"from": "Al0.67Sc0.33N with Y on 16.7% of the cation sites, as a (0001) film at 0% biaxial strain", "the wurtzite phase's static permittivity along c": {"r²SCAN+rVV10": 1.26, "r²SCAN": 1.19, "PBEsol": 1.67, "LDA": 1.76, "methods_agree_on_the_sign": "yes"}, "the wurtzite phase's e33, in C/m²": {"r²SCAN+rVV10": 0.3, "r²SCAN": 0.3, "PBEsol": 0.37, "LDA": 0.37, "methods_agree_on_the_sign": "yes"}, "the wurtzite phase's d33 with its plane clamped, in pm/V": {"r²SCAN+rVV10": 3.26, "r²SCAN": 3.17, "PBEsol": 4.49, "LDA": 4.23, "methods_agree_on_the_sign": "yes"}, "the wurtzite phase's thickness coupling kt², in %": {"r²SCAN+rVV10": 4.0, "r²SCAN": 4.0, "PBEsol": 4.5, "LDA": 4.1, "methods_agree_on_the_sign": "yes"}, "the wurtzite phase's C33, in GPa": {"r²SCAN+rVV10": -12, "r²SCAN": -12, "PBEsol": -12, "LDA": -10, "methods_agree_on_the_sign": "yes"}}, "r²SCAN+rVV10_structure_of_the_wurtzite_phase": {"cell_A": [[10.314, 0.0, 0.0], [0.0, 11.91, 0.0], [0.0, 0.0, 9.856]], "fractional_positions": {"Al": "0.0012 0.0093 0.0074; 0.1657 0.2388 0.0150; 0.9895 0.1535 0.2510; 0.9941 0.0061 0.5055; 0.9971 0.1539 0.7585; 0.1598 0.9301 0.2568; 0.0047 0.5065 0.5114; 0.0010 0.6794 0.7680; 0.1579 0.9249 0.7561; 0.3465 0.1630 0.2595; 0.5069 0.4045 0.2687; 0.5156 0.2479 0.5044; 0.3412 0.4949 0.0215; 0.4963 0.7546 0.0098; 0.5015 0.9203 0.2540; 0.4924 0.7520 0.5021; 0.4918 0.9164 0.7602; 0.8405 0.2383 0.0066; 0.6673 0.1693 0.2484; 0.8315 0.2379 0.5023; 0.6739 0.1576 0.7618; 0.8342 0.9302 0.2523; 0.6655 0.4943 0.5028; 0.8427 0.9274 0.7649", "Sc": "0.1690 0.4089 0.2336; 0.0016 0.4919 0.9930; 0.1698 0.7636 0.9872; 0.1636 0.7600 0.5055; 0.3260 0.0007 0.0045; 0.4951 0.2492 0.9934; 0.3355 0.9927 0.4875; 0.3310 0.1582 0.7400; 0.4975 0.4089 0.7273; 0.3362 0.6790 0.2372; 0.3371 0.5074 0.4762; 0.3332 0.6714 0.7513; 0.6648 0.0019 0.9919; 0.8335 0.4011 0.2570; 0.8299 0.7669 0.9954; 0.6557 0.6685 0.2457", "Y": "0.1601 0.2407 0.4782; 0.1763 0.4140 0.7507; 0.0021 0.6711 0.2329; 0.6655 0.0107 0.4983; 0.8412 0.3989 0.7306; 0.6620 0.4918 0.9951; 0.8340 0.7556 0.4956; 0.6608 0.6756 0.7429", "N": "0.9990 0.0010 0.1980; 0.1669 0.2267 0.2167; 0.9738 0.1552 0.4403; 0.1553 0.4268 0.4594; 0.9992 0.0002 0.7004; 0.1488 0.2319 0.7038; 0.0030 0.1662 0.9552; 0.1825 0.4051 0.9920; 0.9958 0.4877 0.1995; 0.1754 0.7790 0.2005; 0.0092 0.6571 0.4592; 0.1484 0.9325 0.4489; 0.0053 0.5255 0.7150; 0.1562 0.7632 0.7286; 0.9987 0.6704 0.9690; 0.1506 0.9343 0.9471; 0.3354 0.0039 0.2235; 0.5008 0.2484 0.2073; 0.3637 0.1663 0.4560; 0.5129 0.4055 0.4654; 0.3286 0.9866 0.7086; 0.5191 0.2315 0.7009; 0.3203 0.1684 0.9538; 0.4756 0.4147 0.9412; 0.3535 0.4929 0.2212; 0.4991 0.7693 0.1991; 0.3357 0.6823 0.4536; 0.5004 0.9009 0.4433; 0.3425 0.5101 0.6850; 0.4862 0.7701 0.6934; 0.3434 0.6573 0.9757; 0.4896 0.9058 0.9515; 0.6620 0.0069 0.2162; 0.8344 0.2289 0.1967; 0.6712 0.1915 0.4373; 0.8410 0.4131 0.4793; 0.6641 0.9940 0.7343; 0.8339 0.2110 0.6925; 0.6783 0.1730 0.9519; 0.8429 0.3920 0.9607; 0.6590 0.4866 0.2232; 0.8192 0.7718 0.2171; 0.6445 0.6554 0.4693; 0.8483 0.9317 0.4429; 0.6643 0.4941 0.7040; 0.8508 0.7691 0.7328; 0.6545 0.6797 0.9750; 0.8470 0.9373 0.9558"}}, "run_times": ["one phase's search with PET-MAD, and its r²SCAN+rVV10 relaxations in our DFT code, 2 runs (96 atoms): 206 to 239 s each on 8 vCPUs (AMD EPYC).", "one phase's r²SCAN+rVV10 relaxations in our DFT code as a clamped film, with starts and steps from PET-MAD (96 atoms): 350 s on 8 vCPUs (Intel Xeon).", "r²SCAN+rVV10 relaxations and responses to fields and strains, for 1 phase, in our DFT code (96 atoms): 682 s on 16 vCPUs (AMD EPYC).", "the phases relaxed again in r²SCAN, in our DFT code, with steps from PET-MAD (96 atoms): 107 s on 8 vCPUs (Intel Xeon).", "r²SCAN relaxations and responses to fields and strains, for 1 phase, in our DFT code (96 atoms): 550 s on 16 vCPUs (AMD EPYC).", "the phases relaxed again in PBEsol, in our DFT code, with steps from PET-MAD (96 atoms): 103 s on 8 vCPUs (Intel Xeon).", "PBEsol relaxations and responses to fields and strains, for 1 phase, in our DFT code (96 atoms): 1,348 s on 16 vCPUs (Intel Xeon).", "the phases relaxed again in LDA, in our DFT code, with steps from PET-MAD (96 atoms): 104 s on 8 vCPUs (Intel Xeon).", "LDA relaxations and responses to fields and strains, for 1 phase, in our DFT code (96 atoms): 1,100 s on 16 vCPUs (Intel Xeon).", "HSE06 single points in our DFT code, with a search for lower electronic states (96 atoms): 356 s on 16 vCPUs (Intel Xeon)."]}